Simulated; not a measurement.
{"material": "amorphous SiO₂/largely crystalline HfO₂ with an oxide layer of 75% Pa and 25% Eu", "family": "dipole layers between amorphous silica and largely crystalline hafnia", "design": {"dopant": "Pa", "codopant": "Eu", "share": 25}, "added_cations_1e14_per_cm2": {"Eu": 1.81, "Pa": 5.44}, "method": "Learned potentials made this structure. NEP89 quenched the two films, and PET-MAD relaxed them, and then, with every mass set to 25 u, melted the middle of the stack at 5000 K, held it at 3200 K for 4.5 ps, cooled it to 1400 K in 9 ps and then to 100 K, and relaxed it. r²SCAN in VASP at 420 eV (PAW, Γ point, dipole correction) then relaxed it for up to 12 steps, towards 0.12 eV/Å. Atoms tagged 0 stayed where the potentials put them, and those tagged 2 moved as one body. A threshold shift is the vacuum step of a blank, which is the same stack with a layer of HfO₂, less this stack's. The learned potential is poor for open 4f shells, so it melted Y in place of Eu, and only the DFT relaxation tells the two apart. There Eu is trivalent, with its 4f electrons held in the core, so their levels are left out of the gap. Our DFT code has no PAW file of Eu, Gd or Yb with 4f in the core, so VASP calculated these cells. The undoped ones are our DFT code's.", "check_against_measurements": "This method missed its check: for six elements, differences between mean shifts were 0.32 V off, where 0.25 was allowed and predicting no change gives 0.44. That supports a large change's direction, and not its size. The other quantities are unchecked. No measured shift was compared for Eu. No measured shift was compared for Pa.", "limits": "There is no silicon channel, gate metal or fixed charge, and the layer was put at the interface by hand. The potentials have no explicit long-range electrostatics. PET-MAD's energies favour large dipoles more than r²SCAN's do, so it probably exaggerates differences between layers. The slab's free faces can set its gap. The melt's height is fixed by an assumed volume for each oxide, which the added thickness mostly repeats.", "note": "This is one small glass. Its step scatters from glass to glass by 0.6 to 1.2 V, depending on the layer, so only the mean of many is a prediction. A state's shares are of its weight inside VASP's PAW spheres, and another division would give other shares.", "zero_of_the_shifts": "The blank only adds HfO₂ to HfO₂, which should shift nothing, yet its vacuum step lies 0.26 ± 0.05 V from that of the stack with no layer, for an unknown cause. So the zero of these shifts is unsure by about that much, and those from the blank were mostly more negative than the measured ones.", "threshold_shift_of_all_cells_V": {"mean": -0.34, "standard_error": 0.055, "cells": 128, "mean_from_the_stack_with_no_layer": -0.075}, "r2SCAN": {"vacuum_step_hafnia_less_silica_eV": -0.405, "slab_gap_eV": 2.148, "highest_filled_state_shares": {"Si": 0.0, "O": 0.95, "Hf": 0.05, "Pa": 0.0, "Eu": 0.0}, "lowest_empty_state_shares": {"Si": 0.0, "O": 0.01, "Hf": 0.0, "Pa": 0.99, "Eu": 0.0}, "threshold_shift_V": -0.836, "largest_force_left_eV_per_angstrom": 0.092, "dopants": {"Eu": {"effective_coordination_number": 5.19, "oxygen_bond_angstrom": 2.318, "share_of_its_oxygens_on_Si": 0.18, "share_of_its_oxygens_on_Hf": 0.73}, "Pa": {"effective_coordination_number": 5.37, "oxygen_bond_angstrom": 2.177, "share_of_its_oxygens_on_Si": 0.34, "share_of_its_oxygens_on_Hf": 0.66}}, "Si_O_Si_bridges": 42, "oxygens_on_one_Si": 12, "O_O_bonds": 0}, "structure_from_the_learned_potentials": {"cell_angstrom": [10.5, 10.5, 30.0], "elements": "Si Si O O O O Si Si O Si Si Si O O Si O O O O O Si Si Si O Si Si O O Si Si O Si O O O O O Si Si O O O O O O O O O O O Si O Si O O O Si O O O Si O O O O O O O O Si Si O O O O O Hf Hf Hf O O O Hf O O O O O Hf O Hf O Hf O O O O Hf O O Hf O Hf Hf Hf O O Hf Hf O Hf O O O O O Hf O O O O O Hf Hf Hf O Hf O Hf O O O O O O Hf O O O O O Hf O Hf O Pa O O O O O Pa O O O Eu Pa O Eu O O Pa O O O O Pa Pa O O", "tags": "11101110100010000010101010011111000100001110011001001010010111100110010111211111121212222121212112221222111211222212111221212112221111222222112111111111111111111111111111", "positions_angstrom": [[1.772, 0.165, 13.126], [8.316, 0.843, 9.307], [1.812, 5.697, 9.644], [2.651, 1.291, 7.331], [4.903, 0.457, 14.291], [8.368, 6.216, 11.535], [5.614, 0.396, 15.783], [8.625, 1.405, 6.222], [1.28, 7.64, 15.343], [2.862, 2.906, 7.262], [1.826, 6.92, 8.614], [10.411, 3.842, 6.172], [3.934, 5.33, 10.912], [6.499, 3.457, 7.495], [7.624, 4.631, 7.539], [4.256, 3.054, 6.34], [7.015, 5.874, 6.715], [8.949, 10.359, 5.799], [8.071, 8.723, 12.799], [7.37, 8.236, 5.673], [0.191, 9.89, 10.955], [3.783, 0.12, 7.369], [2.804, 4.481, 10.088], [3.461, 9.398, 6.338], [8.588, 7.851, 11.53], [7.291, 8.768, 8.88], [8.755, 1.414, 7.865], [2.189, 6.348, 13.239], [7.006, 2.46, 11.644], [7.288, 5.377, 10.557], [10.112, 8.382, 11.222], [4.752, 6.723, 11.099], [2.096, 7.242, 5.468], [6.136, 8.044, 7.989], [7.091, 1.838, 5.735], [5.041, 4.37, 17.331], [9.135, 4.276, 7.085], [0.604, 6.722, 5.956], [6.324, 7.329, 6.526], [3.176, 3.6, 8.72], [3.091, 0.87, 12.469], [7.926, 2.129, 12.961], [7.792, 1.976, 10.318], [7.843, 4.937, 9.103], [9.776, 2.42, 5.59], [7.639, 8.239, 10.308], [1.591, 8.371, 9.193], [1.421, 3.504, 6.755], [3.222, 7.095, 7.791], [6.876, 4.077, 11.467], [3.409, 7.758, 6.313], [8.639, 8.682, 7.92], [2.363, 7.708, 14.093], [4.869, 7.239, 5.804], [3.844, 8.044, 10.623], [10.0, 7.893, 5.691], [8.78, 8.806, 6.272], [1.812, 10.065, 10.727], [7.026, 10.352, 9.127], [6.03, 6.315, 10.169], [4.482, 1.462, 13.062], [7.06, 4.438, 18.938], [2.196, 3.573, 11.255], [5.224, 0.85, 7.144], [3.758, 9.966, 8.83], [0.044, 3.611, 12.831], [5.411, 7.026, 12.535], [0.204, 5.249, 5.335], [0.657, 6.54, 7.573], [2.867, 9.125, 9.884], [5.748, 2.313, 6.623], [9.648, 0.15, 9.98], [9.934, 9.527, 14.914], [9.758, 4.698, 19.656], [7.85, 2.578, 24.66], [4.514, 7.738, 18.631], [8.031, 7.939, 20.698], [8.013, 4.259, 20.658], [2.781, 0.78, 20.604], [5.538, 1.909, 16.387], [0.222, 0.232, 12.394], [2.6, 6.083, 24.653], [5.728, 6.003, 18.437], [10.291, 2.581, 24.602], [6.891, 4.43, 14.816], [7.852, 6.077, 24.655], [2.593, 9.582, 24.657], [10.245, 7.834, 22.646], [8.996, 7.83, 24.232], [9.116, 9.721, 20.761], [6.409, 9.578, 23.132], [9.134, 2.497, 20.834], [8.997, 0.827, 24.234], [10.076, 9.238, 17.402], [7.522, 4.325, 22.843], [6.673, 2.611, 20.929], [5.111, 9.828, 16.917], [3.743, 0.829, 24.233], [4.995, 0.828, 22.648], [7.524, 0.826, 22.846], [4.988, 3.768, 15.416], [4.996, 7.827, 22.646], [3.743, 7.831, 24.229], [3.746, 4.33, 24.234], [7.942, 0.853, 20.475], [7.011, 7.769, 18.994], [1.803, 4.384, 18.89], [1.16, 6.083, 23.126], [9.94, 7.64, 16.12], [1.541, 2.622, 21.049], [6.41, 6.077, 23.131], [7.523, 7.83, 22.844], [4.995, 4.329, 22.649], [10.247, 0.829, 22.647], [4.099, 10.194, 19.733], [10.292, 6.082, 24.6], [3.025, 4.342, 20.646], [2.802, 3.715, 15.496], [3.814, 2.52, 20.016], [2.273, 7.834, 22.838], [2.274, 0.833, 22.841], [9.314, 1.647, 15.208], [6.408, 2.575, 23.133], [5.696, 9.434, 18.942], [1.157, 9.583, 23.127], [6.719, 0.75, 18.882], [1.533, 4.609, 16.714], [10.287, 9.583, 24.602], [1.16, 2.582, 23.129], [2.598, 2.582, 24.658], [2.841, 6.128, 17.077], [9.767, 7.577, 19.756], [4.517, 5.251, 19.856], [1.664, 5.896, 21.0], [5.034, 9.578, 24.6], [8.996, 4.327, 24.23], [5.04, 2.578, 24.606], [5.042, 6.082, 24.606], [7.845, 9.579, 24.665], [2.274, 4.332, 22.843], [0.064, 6.101, 17.31], [0.696, 6.301, 19.297], [10.246, 4.328, 22.644], [0.169, 9.562, 19.448], [1.456, 1.058, 14.441], [1.882, 4.152, 13.362], [4.264, 2.957, 13.594], [2.025, 9.08, 13.282], [1.421, 9.762, 21.025], [9.475, 0.894, 18.903], [6.645, 9.555, 20.931], [8.55, 0.107, 13.848], [7.274, 6.09, 21.114], [5.64, 1.589, 11.885], [1.6, 8.085, 18.736], [8.98, 3.749, 14.349], [0.474, 0.607, 16.329], [7.113, 10.368, 15.342], [5.584, 2.715, 18.753], [8.385, 6.974, 15.098], [1.475, 0.824, 19.022], [0.182, 2.684, 19.322], [0.402, 4.705, 15.043], [3.753, 8.003, 14.903], [2.21, 10.14, 16.668], [4.552, 5.522, 14.589], [3.103, 8.149, 17.064], [6.202, 6.699, 14.568], [5.966, 6.844, 16.566], [0.545, 2.762, 17.146]]}, "structure_after_r2SCAN": {"cell_angstrom": [10.5, 10.5, 30.0], "elements": "Si Si O O O O Si Si O Si Si Si O O Si O O O O O Si Si Si O Si Si O O Si Si O Si O O O O O Si Si O O O O O O O O O O O Si O Si O O O Si O O O Si O O O O O O O O Si Si O O O O O Hf Hf Hf O O O Hf O O O O O Hf O Hf O Hf O O O O Hf O O Hf O Hf Hf Hf O O Hf Hf O Hf O O O O O Hf O O O O O Hf Hf Hf O Hf O Hf O O O O O O Hf O O O O O Hf O Hf O Pa O O O O O Pa O O O Eu Pa O Eu O O Pa O O O O Pa Pa O O", "tags": "11101110100010000010101010011111000100001110011001001010010111100110010111211111121212222121212112221222111211222212111221212112221111222222112111111111111111111111111111", "positions_angstrom": [[1.731, 0.165, 13.172], [8.297, 0.862, 9.312], [1.8, 5.691, 9.63], [2.651, 1.291, 7.331], [4.844, 0.434, 14.259], [8.387, 6.228, 11.53], [5.558, 0.39, 15.756], [8.625, 1.405, 6.222], [1.22, 7.681, 15.343], [2.862, 2.906, 7.262], [1.826, 6.92, 8.614], [10.411, 3.842, 6.172], [3.945, 5.353, 10.87], [6.499, 3.457, 7.495], [7.624, 4.631, 7.539], [4.256, 3.054, 6.34], [7.015, 5.874, 6.715], [8.949, 10.359, 5.799], [8.113, 8.752, 12.797], [7.37, 8.236, 5.673], [0.182, 9.913, 10.955], [3.783, 0.12, 7.369], [2.801, 4.492, 10.085], [3.461, 9.398, 6.338], [8.609, 7.866, 11.528], [7.291, 8.768, 8.88], [8.755, 1.414, 7.865], [2.119, 6.372, 13.21], [6.959, 2.481, 11.642], [7.295, 5.396, 10.557], [10.132, 8.39, 11.203], [4.741, 6.751, 11.1], [2.096, 7.242, 5.468], [6.136, 8.044, 7.989], [7.091, 1.838, 5.735], [4.934, 4.397, 17.342], [9.135, 4.276, 7.085], [0.604, 6.722, 5.956], [6.324, 7.329, 6.526], [3.176, 3.6, 8.72], [3.016, 0.888, 12.471], [7.87, 2.123, 12.96], [7.733, 1.992, 10.308], [7.843, 4.937, 9.103], [9.776, 2.42, 5.59], [7.651, 8.259, 10.313], [1.588, 8.37, 9.189], [1.421, 3.504, 6.755], [3.222, 7.095, 7.791], [6.868, 4.1, 11.471], [3.409, 7.758, 6.313], [8.639, 8.682, 7.92], [2.298, 7.716, 14.094], [4.869, 7.239, 5.804], [3.833, 8.066, 10.621], [10.0, 7.893, 5.691], [8.78, 8.806, 6.272], [1.786, 10.108, 10.684], [7.026, 10.352, 9.127], [6.043, 6.348, 10.197], [4.411, 1.467, 13.063], [6.908, 4.51, 18.958], [2.189, 3.632, 11.289], [5.224, 0.85, 7.144], [3.758, 9.966, 8.83], [0.119, 3.45, 12.97], [5.359, 7.059, 12.555], [0.204, 5.249, 5.335], [0.657, 6.54, 7.573], [2.85, 9.143, 9.882], [5.748, 2.313, 6.623], [9.615, 0.18, 10.013], [9.907, 9.595, 14.943], [9.597, 4.78, 19.627], [7.689, 2.635, 24.618], [4.393, 7.841, 18.72], [7.908, 7.982, 20.69], [7.882, 4.329, 20.659], [2.645, 0.858, 20.568], [5.464, 1.919, 16.32], [0.195, 0.221, 12.42], [2.439, 6.14, 24.612], [5.586, 6.052, 18.481], [10.131, 2.638, 24.561], [6.778, 4.527, 14.871], [7.691, 6.134, 24.613], [2.432, 9.639, 24.616], [10.084, 7.891, 22.604], [8.835, 7.887, 24.191], [8.993, 9.75, 20.755], [6.248, 9.635, 23.091], [9.003, 2.581, 20.788], [8.836, 0.884, 24.193], [9.988, 9.326, 17.398], [7.362, 4.382, 22.802], [6.559, 2.654, 20.916], [5.033, 9.839, 16.896], [3.583, 0.886, 24.191], [4.835, 0.885, 22.606], [7.364, 0.883, 22.805], [4.878, 3.771, 15.47], [4.835, 7.884, 22.604], [3.583, 7.888, 24.188], [3.585, 4.387, 24.193], [7.87, 0.901, 20.486], [6.902, 7.809, 18.978], [1.638, 4.413, 18.896], [0.999, 6.14, 23.085], [9.873, 7.709, 16.126], [1.371, 2.664, 21.018], [6.249, 6.134, 23.09], [7.363, 7.886, 22.803], [4.835, 4.385, 22.608], [10.086, 0.886, 22.605], [4.027, 10.417, 19.618], [10.132, 6.139, 24.558], [2.88, 4.421, 20.684], [2.73, 3.735, 15.57], [3.647, 2.622, 20.093], [2.113, 7.89, 22.797], [2.114, 0.889, 22.8], [9.275, 1.634, 15.193], [6.248, 2.632, 23.091], [5.622, 9.506, 18.969], [0.996, 9.64, 23.086], [6.691, 0.765, 18.871], [1.431, 4.657, 16.731], [10.127, 9.64, 24.561], [1.0, 2.638, 23.088], [2.438, 2.639, 24.617], [2.713, 6.159, 17.151], [9.649, 7.635, 19.742], [4.336, 5.332, 19.852], [1.5, 5.959, 20.977], [4.874, 9.635, 24.559], [8.836, 4.383, 24.189], [4.88, 2.635, 24.565], [4.881, 6.139, 24.564], [7.684, 9.635, 24.624], [2.114, 4.388, 22.802], [-0.051, 6.143, 17.281], [0.555, 6.352, 19.269], [10.086, 4.384, 22.603], [0.052, 9.583, 19.455], [1.443, 0.997, 14.526], [1.912, 4.189, 13.394], [4.148, 2.935, 13.648], [2.002, 9.077, 13.251], [1.319, 9.822, 20.981], [9.401, 0.936, 18.936], [6.52, 9.599, 20.905], [8.54, 0.132, 13.851], [7.125, 6.149, 21.087], [5.563, 1.652, 11.887], [1.463, 8.116, 18.688], [8.972, 3.778, 14.442], [0.448, 0.641, 16.41], [7.062, 10.391, 15.319], [5.436, 2.706, 18.797], [8.271, 7.062, 15.202], [1.368, 0.903, 18.952], [0.05, 2.766, 19.316], [0.426, 4.842, 14.997], [3.699, 7.96, 14.899], [2.142, 10.105, 16.706], [4.433, 5.471, 14.514], [3.087, 8.165, 17.092], [6.043, 6.693, 14.62], [5.622, 6.889, 16.601], [0.374, 2.842, 17.107]]}, "run_times": ["melt and quench of 2 cells with the learned potential PET-MAD, 64 runs (170 atoms): 2,748 to 5,863 s each on 4 vCPUs (AMD EPYC, Intel Xeon).", "r²SCAN relaxation in VASP, 128 runs (170 atoms): 1,240 to 6,112 s each on 16 vCPUs (AMD EPYC, Intel Xeon).", "HSE06 single point in VASP, 4 runs (170 atoms): 1,778 to 3,280 s each on 16 vCPUs (AMD EPYC)."]}